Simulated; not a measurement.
{"material": "amorphous Zr₀.₉La₀.₁O₁.₄₂N₀.₃₅ on monolayer WS₂", "family": "amorphous insulators on monolayer channels", "design": {"channel": "WS2", "host": "Zr", "guest": "La", "share": 0.1, "nitrogen": 0.2}, "what": "one periodic stack of amorphous Zr₀.₉La₀.₁O₁.₄₂N₀.₃₅ and monolayer WS₂, with two interfaces", "formula": "La4W12Zr36H8N14O61S24", "method": "A stack is periodic, with one perfect trigonal prismatic sheet of 12 formula units between the two faces of a film of the insulator. The film was melted and quenched alone by the learned potential PET-MAD, with every mass set to 25 u, and four hydrogens on each face, which extra anions balance (two H₂O in an oxide). Restraints kept it within 21 Å, the anions apart, and each hydrogen on an anion near its face. That potential, with D3's dispersion, laid the sheet on the film and set the stack's height. Then r²SCAN+rVV10 relaxed its atoms for up to about eight steps at Γ, and r²SCAN at one other k-point lined up the sheet and the film's middle by the potentials at their atoms. The insulator's edges are medians over 6 cells of the glass alone, which PET-MAD quenched and r²SCAN relaxed. They are from PBE0 with 1/ε∞ of exact exchange, in one snapshot of PET-MAD's zero-point and 300 K vibrations. The sheet is cut from the 2H crystal, as r²SCAN+rVV10 relaxes that. Its edges are the free sheet's in HSE06, each moved as spin–orbit coupling moves r²SCAN's. The code is our DFT code, but for the crystal, the spin–orbit shifts and the glass's ε∞, which are VASP's.", "check_against_measurements": {"summary": "This method failed its check, against 20 barriers for holes by photoemission on MoS₂ and WS₂ of one or more layers. A change of insulator was 1.31 eV off (root mean square), where 0.5 was allowed and predicting no change gives 1.28. The values were 1.0 eV off, and the worst, one each of TiO₂ and ZnO, 2.5 eV. Three changes of channel on silica were 0.95 eV off, against 0.57. Six conduction edges by internal photoemission were from 0.4 eV too low to 1.4 eV too high. These figures are from before hydrogen was tethered to the anions in the melt. The channel's gap, which the barrier for electrons subtracts, is unchecked, as are the density, the permittivity and the bonds.", "properties": {}}, "caveats": ["The barriers rest on the dipoles of the film's faces, which the potential and the assumed amount of hydrogen set, and the standard errors leave that out. The potential feels no long-range field, and nothing keeps a film unpolarised. So a stack's barriers are for the film's middle, between faces whose own can differ by 2 eV. An insulator that is grown on a sheet may meet it quite differently, and its screening of the sheet's gap isn't included.", "A stack has a gap if r²SCAN gives it over 0.3 eV at its one k-point. The others are averaged in, and the mean is unsound if they are the majority.", "By our own rule, a cell is partly crystallised if its cations' strongest Bragg peak is over half a perfect crystal's. Glassy ones have 0.15 to 0.4 of it, and some lie between.", "The hybrid's gaps of these glasses can miss those of real films by about 2 eV either way. Silica's is 9.9 eV against a measured 8.9 (Afanas'ev and Stesmans, 2000).", "The quick quench leaves defects in some films, such as molecules of water, or silicon with under four anions."], "against_photoemission": "This very pair wasn't compared. In the check's ZrO₂ on monolayer WS₂, the barrier for holes is 0.57 eV below one group's measured value. Nitrogen moves the valence edge, and this design may miss by another amount.", "this_stack": {"electron_barrier_ev": 1.934, "hole_barrier_ev": 0.117, "r2scan_gap_at_one_k_point_ev": 1.394}, "mean_of_all_stacks": {"electron_barrier_ev": 1.649, "hole_barrier_ev": 0.398, "percent_with_a_gap": 100.0}, "partly_crystallised": false, "strongest_bragg_peak_of_the_cations": 0.337, "closest_pair_across_without_hydrogen": {"atoms": "S–O", "angstrom": 2.74}, "hydrogens_on_no_anion": 0, "quench_ps": 13.8, "structure_from_learned_potential": {"lattice_angstrom": [[10.97, 0.0, 0.0], [-5.485, 9.5, 0.0], [0.0, 0.0, 22.91]], "sites_fractional": [["W", 0.1709, 0.657, 0.0584], ["S", 0.8368, 0.3232, 0.9891], ["S", 0.8362, 0.3222, 0.1259], ["W", 0.338, 0.9886, 0.0588], ["S", 0.0053, 0.6567, 0.9899], ["S", 0.003, 0.6569, 0.1264], ["W", 0.1699, 0.1572, 0.0582], ["S", 0.8384, 0.8228, 0.9883], ["S", 0.8374, 0.8242, 0.125], ["W", 0.3377, 0.4898, 0.0578], ["S", 0.0055, 0.1574, 0.9885], ["S", 0.0009, 0.1557, 0.1247], ["W", 0.5019, 0.8206, 0.057], ["S", 0.1716, 0.4911, 0.9895], ["S", 0.1697, 0.4882, 0.1258], ["W", 0.5041, 0.3224, 0.0584], ["S", 0.1744, 0.9927, 0.9919], ["S", 0.1702, 0.9908, 0.1264], ["W", 0.6707, 0.6567, 0.0574], ["S", 0.3374, 0.3224, 0.99], ["S", 0.3376, 0.3226, 0.1259], ["W", 0.8384, 0.9895, 0.0558], ["S", 0.5036, 0.6546, 0.9896], ["S", 0.5037, 0.6562, 0.1257], ["W", 0.6705, 0.1563, 0.0568], ["S", 0.3362, 0.8224, 0.9896], ["S", 0.3379, 0.8222, 0.127], ["W", 0.8371, 0.4897, 0.058], ["S", 0.503, 0.1558, 0.9897], ["S", 0.5051, 0.1552, 0.1262], ["W", 0.0042, 0.8232, 0.0579], ["S", 0.669, 0.4876, 0.9903], ["S", 0.6713, 0.492, 0.1259], ["W", 0.0031, 0.3227, 0.0569], ["S", 0.669, 0.9884, 0.9883], ["S", 0.6714, 0.9876, 0.123], ["N", 0.8762, 0.9368, 0.6656], ["Zr", 0.8928, 0.8625, 0.8279], ["Zr", 0.3886, 0.6369, 0.3156], ["O", 0.1169, 0.2142, 0.541], ["O", 0.4375, 0.7017, 0.8695], ["O", 0.9503, 0.6158, 0.5579], ["O", 0.8795, 0.1907, 0.7335], ["N", 0.4903, 0.5594, 0.7028], ["O", 0.1915, 0.9625, 0.268], ["O", 0.3644, 0.719, 0.7618], ["Zr", 0.2458, 0.4264, 0.5709], ["O", 0.7265, 0.4223, 0.7645], ["Zr", 0.0062, 0.5501, 0.3353], ["O", 0.0474, 0.9904, 0.3753], ["O", 0.462, 0.2757, 0.6795], ["Zr", 0.2752, 0.0454, 0.8202], ["Zr", 0.1622, 0.2235, 0.4042], ["O", 0.7838, 0.7866, 0.3424], ["O", 0.5137, 0.372, 0.4471], ["Zr", 0.0473, 0.3523, 0.6815], ["Zr", 0.5549, 0.2375, 0.7554], ["Zr", 0.9059, 0.1358, 0.5363], ["O", 0.4479, 0.0996, 0.3013], ["N", 0.9949, 0.4845, 0.4188], ["Zr", 0.3247, 0.1956, 0.2614], ["O", 0.1052, 0.9361, 0.5273], ["O", 0.3864, 0.2669, 0.7895], ["Zr", 0.9857, 0.8747, 0.3026], ["N", 0.8211, 0.6333, 0.8666], ["Zr", 0.7026, 0.9156, 0.29], ["Zr", 0.5797, 0.804, 0.5388], ["Zr", 0.0575, 0.9537, 0.7019], ["O", 0.3691, 0.4426, 0.2646], ["O", 0.0817, 0.7636, 0.3564], ["O", 0.9134, 0.7812, 0.4533], ["O", 0.6105, 0.7821, 0.4411], ["Zr", 0.8769, 0.233, 0.3949], ["Zr", 0.2245, 0.7879, 0.7458], ["N", 0.3209, 0.8254, 0.652], ["Zr", 0.1318, 0.8844, 0.4444], ["N", 0.4768, 0.8591, 0.3145], ["O", 0.6876, 0.0484, 0.5769], ["Zr", 0.7034, 0.734, 0.7047], ["Zr", 0.6452, 0.2435, 0.2786], ["O", 0.9262, 0.2063, 0.6207], ["Zr", 0.9004, 0.452, 0.5023], ["O", 0.676, 0.7301, 0.8004], ["Zr", 0.3435, 0.3609, 0.7203], ["Zr", 0.2195, 0.597, 0.4642], ["O", 0.8962, 0.6396, 0.2733], ["O", 0.1967, 0.6363, 0.2956], ["O", 0.06, 0.2914, 0.3557], ["O", 0.8058, 0.926, 0.5176], ["O", 0.8517, 0.347, 0.3145], ["O", 0.3353, 0.9541, 0.3955], ["La", 0.8804, 0.7809, 0.5664], ["La", 0.2057, 0.551, 0.8412], ["O", 0.2459, 0.8484, 0.8299], ["O", 0.3132, 0.2314, 0.3453], ["Zr", 0.8944, 0.5683, 0.7192], ["Zr", 0.6133, 0.1383, 0.5189], ["O", 0.1643, 0.3694, 0.7598], ["Zr", 0.2926, 0.8736, 0.315], ["N", 0.958, 0.4762, 0.6609], ["Zr", 0.8294, 0.8963, 0.4232], ["O", 0.488, 0.1104, 0.8237], ["Zr", 0.5273, 0.9129, 0.4066], ["Zr", 0.4589, 0.205, 0.3982], ["Zr", 0.9816, 0.1831, 0.8051], ["O", 0.5837, 0.1152, 0.6906], ["N", 0.0615, 0.047, 0.7854], ["O", 0.0736, 0.9199, 0.8779], ["O", 0.9649, 0.1181, 0.4438], ["O", 0.6222, 0.8835, 0.7292], ["O", 0.4845, 0.5582, 0.3684], ["N", 0.6072, 0.7933, 0.626], ["O", 0.0846, 0.4715, 0.5373], ["O", 0.6244, 0.3489, 0.3463], ["Zr", 0.4851, 0.536, 0.4603], ["Zr", 0.5751, 0.8329, 0.8165], ["O", 0.1816, 0.7498, 0.4826], ["O", 0.7676, 0.616, 0.6577], ["O", 0.5026, 0.9217, 0.4965], ["N", 0.2758, 0.9995, 0.7345], ["O", 0.6988, 0.354, 0.5338], ["O", 0.8943, 0.9575, 0.2544], ["La", 0.6257, 0.5452, 0.2966], ["O", 0.2672, 0.1202, 0.4547], ["O", 0.6379, 0.6297, 0.5279], ["O", 0.592, 0.1361, 0.4271], ["N", 0.3808, 0.6175, 0.5231], ["O", 0.1989, 0.0425, 0.6299], ["Zr", 0.3861, 0.036, 0.6527], ["O", 0.0607, 0.7582, 0.6761], ["O", 0.8035, 0.9883, 0.8395], ["O", 0.7019, 0.0915, 0.2462], ["Zr", 0.2511, 0.1352, 0.5493], ["O", 0.5458, 0.3254, 0.2358], ["N", 0.7387, 0.0177, 0.3707], ["O", 0.1511, 0.1805, 0.2346], ["O", 0.5705, 0.7136, 0.264], ["La", 0.5941, 0.4294, 0.6004], ["O", 0.3867, 0.3619, 0.553], ["O", 0.0423, 0.3253, 0.865], ["O", 0.4411, 0.128, 0.5666], ["O", 0.2582, 0.4088, 0.4482], ["N", 0.227, 0.5415, 0.6407], ["O", 0.9036, 0.7708, 0.7523], ["O", 0.2052, 0.2999, 0.6521], ["N", 0.8309, 0.237, 0.4873], ["O", 0.0557, 0.6001, 0.7755], ["Zr", 0.7451, 0.0291, 0.6645], ["Zr", 0.1148, 0.6419, 0.6141], ["Zr", 0.4198, 0.7033, 0.6739], ["O", 0.3482, 0.6945, 0.3982], ["H", 0.7221, 0.0924, 0.2048], ["H", 0.9109, 0.6274, 0.2323], ["H", 0.3521, 0.4525, 0.2239], ["H", 0.0508, 0.1097, 0.2345], ["H", 0.7391, 0.6043, 0.8947], ["H", 0.8925, 0.6172, 0.8884], ["H", 0.7812, 0.5604, 0.8337], ["H", 0.0828, 0.8532, 0.9022]]}, "structure_after_r2scan": {"lattice_angstrom": [[10.97, 0.0, 0.0], [-5.485, 9.5, 0.0], [0.0, 0.0, 22.91]], "sites_fractional": [["W", 0.1972, 0.6312, 0.056], ["S", 0.8612, 0.296, 0.9861], ["S", 0.8639, 0.2973, 0.1235], ["W", 0.3642, 0.9637, 0.0575], ["S", 0.0309, 0.6309, 0.9868], ["S", 0.0291, 0.6304, 0.1239], ["W", 0.1946, 0.1301, 0.0549], ["S", 0.8627, 0.7966, 0.987], ["S", 0.8627, 0.798, 0.1235], ["W", 0.3634, 0.4637, 0.055], ["S", 0.0293, 0.1305, 0.985], ["S", 0.0258, 0.1292, 0.1216], ["W", 0.5285, 0.7955, 0.0555], ["S", 0.1976, 0.4655, 0.9866], ["S", 0.1954, 0.462, 0.1235], ["W", 0.5295, 0.2961, 0.056], ["S", 0.2011, 0.9646, 0.9888], ["S", 0.1953, 0.9648, 0.1246], ["W", 0.6959, 0.6297, 0.0553], ["S", 0.3632, 0.2962, 0.9867], ["S", 0.3614, 0.2955, 0.1233], ["W", 0.862, 0.9635, 0.0539], ["S", 0.5299, 0.6302, 0.9865], ["S", 0.5294, 0.6289, 0.1239], ["W", 0.696, 0.13, 0.0555], ["S", 0.3631, 0.7987, 0.9878], ["S", 0.3633, 0.7955, 0.1255], ["W", 0.863, 0.4633, 0.055], ["S", 0.5285, 0.129, 0.9876], ["S", 0.5317, 0.1314, 0.1251], ["W", 0.0302, 0.7977, 0.0555], ["S", 0.6947, 0.4613, 0.9872], ["S", 0.6976, 0.4643, 0.1238], ["W", 0.0288, 0.2966, 0.0539], ["S", 0.6931, 0.9624, 0.9863], ["S", 0.6966, 0.9621, 0.1232], ["N", 0.8681, 0.9444, 0.6626], ["Zr", 0.8876, 0.8751, 0.8278], ["Zr", 0.3802, 0.6413, 0.3149], ["O", 0.1103, 0.2215, 0.5415], ["O", 0.4303, 0.7087, 0.8718], ["O", 0.9389, 0.6211, 0.5587], ["O", 0.8696, 0.1991, 0.7339], ["N", 0.4791, 0.5715, 0.7068], ["O", 0.1839, 0.9674, 0.2695], ["O", 0.3618, 0.7399, 0.7643], ["Zr", 0.2361, 0.4342, 0.572], ["O", 0.7199, 0.4334, 0.7662], ["Zr", 0.9964, 0.5524, 0.3352], ["O", 0.0371, 0.9947, 0.376], ["O", 0.4528, 0.2866, 0.6813], ["Zr", 0.2645, 0.0598, 0.8207], ["Zr", 0.1529, 0.228, 0.4057], ["O", 0.774, 0.7919, 0.3422], ["O", 0.5041, 0.3768, 0.4479], ["Zr", 0.0384, 0.3621, 0.6828], ["Zr", 0.5464, 0.2484, 0.7575], ["Zr", 0.8984, 0.142, 0.5376], ["O", 0.4384, 0.1007, 0.3031], ["N", 0.9857, 0.487, 0.4182], ["Zr", 0.3195, 0.199, 0.2634], ["O", 0.0981, 0.9413, 0.5283], ["O", 0.3771, 0.2795, 0.7918], ["Zr", 0.976, 0.8785, 0.3036], ["N", 0.8203, 0.6431, 0.864], ["Zr", 0.6927, 0.9183, 0.2902], ["Zr", 0.57, 0.8092, 0.54], ["Zr", 0.0496, 0.9671, 0.7007], ["O", 0.3628, 0.4425, 0.2651], ["O", 0.0712, 0.7664, 0.3567], ["O", 0.9031, 0.7862, 0.4535], ["O", 0.6003, 0.7861, 0.4416], ["Zr", 0.8679, 0.2364, 0.3958], ["Zr", 0.2167, 0.8024, 0.7472], ["N", 0.3112, 0.8365, 0.6545], ["Zr", 0.1207, 0.8882, 0.4456], ["N", 0.4719, 0.8661, 0.314], ["O", 0.6813, 0.0571, 0.5779], ["Zr", 0.6923, 0.7403, 0.7062], ["Zr", 0.6349, 0.2418, 0.2804], ["O", 0.9195, 0.2191, 0.6213], ["Zr", 0.8943, 0.4596, 0.5028], ["O", 0.6697, 0.7393, 0.8021], ["Zr", 0.3356, 0.3708, 0.7216], ["Zr", 0.2121, 0.603, 0.464], ["O", 0.8847, 0.6435, 0.2739], ["O", 0.188, 0.6385, 0.2956], ["O", 0.0502, 0.2924, 0.3558], ["O", 0.7959, 0.9317, 0.518], ["O", 0.8408, 0.3485, 0.3142], ["O", 0.325, 0.9583, 0.3972], ["La", 0.8709, 0.7874, 0.5678], ["La", 0.198, 0.5578, 0.8393], ["O", 0.2293, 0.8599, 0.8318], ["O", 0.3029, 0.2339, 0.3463], ["Zr", 0.8867, 0.5796, 0.7199], ["Zr", 0.6071, 0.1451, 0.5195], ["O", 0.1537, 0.3779, 0.7618], ["Zr", 0.2819, 0.8753, 0.3175], ["N", 0.9509, 0.4877, 0.6621], ["Zr", 0.8192, 0.9018, 0.4242], ["O", 0.478, 0.1228, 0.826], ["Zr", 0.5194, 0.9186, 0.4075], ["Zr", 0.4495, 0.2091, 0.3998], ["Zr", 0.97, 0.1926, 0.8062], ["O", 0.5745, 0.1275, 0.6928], ["N", 0.0516, 0.059, 0.785], ["O", 0.0662, 0.9378, 0.8818], ["O", 0.9562, 0.123, 0.4452], ["O", 0.6206, 0.895, 0.7305], ["O", 0.4747, 0.5647, 0.3688], ["N", 0.5967, 0.8013, 0.6277], ["O", 0.0781, 0.4789, 0.5374], ["O", 0.613, 0.352, 0.3464], ["Zr", 0.4764, 0.5414, 0.4615], ["Zr", 0.567, 0.8403, 0.8175], ["O", 0.1669, 0.7505, 0.483], ["O", 0.7552, 0.6219, 0.6589], ["O", 0.4945, 0.928, 0.4972], ["N", 0.2677, 0.0129, 0.7353], ["O", 0.6923, 0.3608, 0.5331], ["O", 0.8892, 0.9652, 0.2545], ["La", 0.6178, 0.5488, 0.2993], ["O", 0.2579, 0.1254, 0.4552], ["O", 0.6291, 0.6369, 0.529], ["O", 0.5843, 0.1418, 0.4273], ["N", 0.3715, 0.6234, 0.5228], ["O", 0.1926, 0.0548, 0.6301], ["Zr", 0.3803, 0.0479, 0.6536], ["O", 0.0509, 0.7692, 0.6762], ["O", 0.7959, 0.9985, 0.8411], ["O", 0.7022, 0.0979, 0.2437], ["Zr", 0.2446, 0.1429, 0.549], ["O", 0.538, 0.3231, 0.2349], ["N", 0.7301, 0.0211, 0.3715], ["O", 0.1503, 0.1846, 0.2292], ["O", 0.5612, 0.7159, 0.2628], ["La", 0.5877, 0.4347, 0.5999], ["O", 0.3789, 0.3711, 0.5538], ["O", 0.0318, 0.3345, 0.8673], ["O", 0.4362, 0.1392, 0.5675], ["O", 0.2503, 0.4166, 0.4472], ["N", 0.2197, 0.5535, 0.6409], ["O", 0.8958, 0.7842, 0.7521], ["O", 0.195, 0.3106, 0.654], ["N", 0.8239, 0.2427, 0.4878], ["O", 0.0493, 0.6125, 0.7764], ["Zr", 0.7405, 0.0381, 0.6651], ["Zr", 0.1062, 0.6523, 0.6146], ["Zr", 0.4102, 0.7148, 0.6753], ["O", 0.3371, 0.7031, 0.3969], ["H", 0.7948, 0.1505, 0.2259], ["H", 0.896, 0.6284, 0.2331], ["H", 0.3407, 0.45, 0.2249], ["H", 0.0506, 0.1128, 0.2332], ["H", 0.7419, 0.6141, 0.8939], ["H", 0.8937, 0.6248, 0.8827], ["H", 0.7747, 0.5697, 0.8312], ["H", 0.0865, 0.864, 0.8915]]}, "definitions": "The barrier for holes is the channel's valence edge less the insulator's, and that for electrons is the insulator's conduction edge less the channel's. By our own rule, the glass's valence edge passes over one filled level for every 20 anions, which in oxides usually puts it 0.2 to 0.7 eV under the highest, and with nitrogen can put it further. Its conduction edge passes over up to as many empty levels that are spread over fewer than ten atoms.", "run_times": ["r²SCAN and HSE06 on the channel in our DFT code, 2 runs (3 to 12 atoms): 22 to 28 s each on 16 vCPUs (AMD EPYC, Intel Xeon).", "melt, quench and vibrations of the glass with PET-MAD, 6 runs (108 atoms): 1,938 to 2,370 s each on 4 vCPUs (AMD EPYC).", "r²SCAN relaxation of the glass in our DFT code, 6 runs (108 atoms): 148 to 864 s each on 16 vCPUs (AMD EPYC, Intel Xeon).", "levels of the glass in our DFT code, once with HSE06 and twice with dielectric-dependent PBE0, 6 runs (108 atoms): 274 to 532 s each on 16 vCPUs (AMD EPYC, Intel Xeon).", "melt and quench of the film with PET-MAD, 16 runs (123 atoms): 1,666 to 1,966 s each on 4 vCPUs (AMD EPYC).", "relaxation of the sheet on the film with PET-MAD and D3, 16 runs (159 atoms): 408 to 501 s each on 4 vCPUs (AMD EPYC).", "r²SCAN+rVV10 relaxation of the stack in our DFT code, 16 runs (159 atoms): 70 to 209 s each on 16 vCPUs (AMD EPYC, Intel Xeon)."]}